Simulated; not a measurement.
{"formula": "CeAu2Al2", "space_group": "P4/nmm", "property": "a calculation that gave no result", "of": {"calculation": "magnetocrystalline anisotropy", "settings": {"functional": "r2SCAN", "self-consistent": false}}, "method": {"name": "magnetocrystalline anisotropy, for the crystal as relaxed in r²SCAN", "program": "dft"}, "notes": ["The remaining notes are on the crystal's structure and ground state.", "r²SCAN leaves the 4f electron of trivalent Ce at the Fermi level, which can make an insulator a metal. A partly filled 4f shell has several states in r²SCAN, and a calculation can end in one that is up to 0.1 eV per atom above the lowest.", "r²SCAN can give a metal moments that are too large, or that the real one lacks, and can choose the wrong order."], "structure": {"origin_choice": 2, "cell": {"a": 4.429, "c": 10.401}, "sites": [["Ce", "2c", 0.25, 0.25, 0.2502], ["Au", "2a", 0.75, 0.25, 0], ["Au", "2c", 0.25, 0.25, 0.6295], ["Al", "2b", 0.75, 0.25, 0.5], ["Al", "2c", 0.25, 0.25, 0.8708]], "relaxed_in": "r²SCAN", "starting_structure": "a calculated one from the Materials Project"}, "ground_state": {"method": "r²SCAN", "program": "dft", "energy_above_hull_meV_per_atom": 0, "magnetic_order": "antiferromagnetic"}, "notes_on_the_results": {"notes": ["The anisotropy is not settled, since the spins' response to spin–orbit coupling could not be solved."]}, "run_times": {"this_calculation": ["r²SCAN single point with force-theorem magnetic anisotropy, stopped by an error (20 atoms, 108 k-points, spin-polarised): 83 s on 16 vCPUs (AMD EPYC)."]}}